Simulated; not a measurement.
{"formula": "CrPd15Sn4", "space_group": "P4/mmm", "property": "magnetic ground state among collinear orders", "method": {"name": "r²SCAN", "program": "dft", "known_error": "On metals of V to Ni other than oxides and halides in our tests, it told rightly whether a magnet has a net moment or is an antiferromagnet in 82 of 96, made strong magnets' net moments 14% too large on average, and gave moments to 13 of 22 that have no magnetic order. Its competing phases and elements may have used any of our builds. Put on one zero, their energies agreed within 0.13 meV per atom in nine of ten, but about one magnetic run in fifty ended in another state."}, "notes": ["The moments are spins alone, and a site's is that within a sphere whose radius is about 0.4 of its atom's shortest bond.", "The values with spin–orbit coupling rest on a further run, with no atom moved and the spins started along c. All the others leave it out.", "r²SCAN puts the magnetic metals Cr, Fe and Co too low in energy beside many of their compounds, so one that has been made can seem unstable, most of all where that element is among its competing phases.", "Plain r²SCAN's moments in the antiferromagnetic metals that we tested were about right where the measured ones are large, but 1 to 2 μB too high where those are about 2 μB or less. Plain r²SCAN also gives moments, small or large, to many metals that have no magnetic order."], "caution": "Some of these results are doubtful; see the notes after them.", "values": {"magnetic_order": "antiferromagnetic", "kind_of_order_is_decided_in_this_method": true, "net_moment_μB_per_formula_unit": 0.0, "site_moments_μB": {"Cr": [3.36, -3.36]}, "with_spin_orbit": {"sizes_of_spin_moments_μB": {"Cr": 3.38}}, "without_it_on_the_same_k_points": {"sizes_of_spin_moments_μB": {"Cr": 3.38}}, "list_of_orders": [{"order": "the ground state's order (spins opposed in all of the Cr–Cr pairs at 4.00 Å and all at 19.77 Å)", "energy_meV_per_magnetic_atom": -51}, {"order": "spins opposed in all of the Cr–Cr pairs at 4.00 Å and none at 19.77 Å", "energy_meV_per_magnetic_atom": -44}, {"order": "parallel spins", "energy_meV_per_magnetic_atom": 0}, {"order": "spins opposed in none of the Cr–Cr pairs at 4.00 Å and all at 19.77 Å", "energy_meV_per_magnetic_atom": 7.4}]}, "structure": {"cell": {"a": 3.993, "c": 19.793}, "sites": [["Cr", "1a", 0, 0, 0], ["Pd", "1c", 0.5, 0.5, 0], ["Pd", "2e", 0, 0.5, 0.5], ["Pd", "2h", 0.5, 0.5, 0.1964], ["Pd", "2h", 0.5, 0.5, 0.3985], ["Pd", "4i", 0, 0.5, 0.0959], ["Pd", "4i", 0, 0.5, 0.2973], ["Sn", "2g", 0, 0, 0.1964], ["Sn", "2g", 0, 0, 0.3989]], "relaxed_in": "r²SCAN", "starting_structure": "a calculated one from the Alexandria database"}, "ground_state": {"method": "r²SCAN", "program": "dft", "energy_above_hull_meV_per_atom": 12}, "notes_on_the_results": {"notes": ["By their coarse meshes of k-points, the list's energies can be several meV off.", "Spins are opposed in all of the Cr–Cr pairs at 3.99 Å and in none at 5.65 Å. The spins form alternating (111) layers, 2.8 Å apart.", "This is the lowest state found from six collinear starts. The list's distances and energies, per Cr, are from rougher runs with fewer k-points, on the structure relaxed from parallel spins. With the two compared states relaxed and with the full k-points, this state lies 47 meV per Cr below parallel spins. The list leaves out further states, from +12.7 up."]}}